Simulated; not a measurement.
{"formula": "Ag7AuF12", "space_group": "Immm", "property": "magnetic ground state among collinear orders", "method": {"name": "r²SCAN", "program": "dft", "known_error": "On oxides and halides that come out as metals without a U in our tests, it told rightly whether a magnet has a net moment or is an antiferromagnet in 25 of 44, and gave moments to 32 of 38 that have no magnetic order. Its competing phases and elements may have used any of our builds. Put on one zero, their energies agreed within 0.13 meV per atom in nine of ten, but about one magnetic run in fifty ended in another state."}, "notes": ["The moments are spins alone, and a site's is that within a sphere whose radius is about 0.4 of its atom's shortest bond.", "A label such as Ag1 counts that element's sites, in the structure's order.", "The values with spin–orbit coupling rest on a further run, with no atom moved and the spins started along c. All the others leave it out.", "The polarisation is averaged over about 0.1 eV.", "Without a U, r²SCAN can turn an insulating oxide or halide with moments into a metal.", "r²SCAN can give a metal moments that are too large, or that the real one lacks, and can choose the wrong order."], "caution": "Some of these results are doubtful; see the notes after them.", "values": {"magnetic_order": "ferrimagnetic", "kind_of_order_is_decided_in_this_method": true, "net_moment_μB_per_formula_unit": 0.04, "magnetisation_T": 0.002, "site_moments_μB": {"Ag1": 0.5, "Ag4": -0.14, "F3": 0.08, "F1": -0.05}, "spin_polarisation_at_fermi_level_percent": 56, "with_spin_orbit": {"sizes_of_spin_moments_μB": {"Ag": {"from": 0.0, "to": 0.5}}, "net_spin_moment_μB_per_formula_unit": 0.08}, "without_it_on_the_same_k_points": {"sizes_of_spin_moments_μB": {"Ag": {"from": 0.0, "to": 0.5}}, "net_spin_moment_μB_per_formula_unit": 0.04}}, "structure": {"cell": {"a": 8.261, "b": 8.308, "c": 8.991}, "sites": [["Ag", "2a", 0, 0, 0], ["Ag", "2b", 0, 0.5, 0.5], ["Ag", "2c", 0.5, 0.5, 0], ["Ag", "8k", 0.25, 0.25, 0.25], ["Au", "2d", 0.5, 0, 0.5], ["F", "8l", 0, 0.2374, 0.3406], ["F", "8m", 0.3288, 0, 0.3491], ["F", "8n", 0.1845, 0.1709, 0]], "relaxed_in": "r²SCAN", "starting_structure": "a calculated one from the Alexandria database"}, "ground_state": {"method": "r²SCAN", "program": "dft", "energy_above_hull_meV_per_atom": 60}, "notes_on_the_results": {"notes": ["The crystal's relaxation moved far from the starting structure.", "The crystal's relaxation began in space group Im-3 with 20 atoms in the primitive cell, and didn't keep that symmetry.", "The sites' moments are largely cancelled by an opposed spin that is spread over the other atoms and between them.", "This is the lowest state found from 19 collinear starts. With the two compared states relaxed and with the full k-points, the best other state whose large spins aren't parallel, which has no moments, lies 1386 meV per magnetic atom higher. The atoms that count as magnetic here are 1/7 of the Ag.", "The spin of the negative moments has a gap of 0.23 eV, with the Fermi level within 0.05 eV of its lower edge."]}}